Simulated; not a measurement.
{"formula": "Ca4Ni3In16", "space_group": "P4/mmm", "property": "optical response and colour of a metal", "method": {"name": "r²SCAN", "program": "dft", "known_error": "In our tests on 21 metals, its reflectance near 633 nm missed the measured one by 4 percentage points in the median, but by 19 to 28 in copper, TiN and AuAl₂, and in an earlier test by 38 in VN."}, "notes": ["The spectrum is that of independent particles, without local fields or spin–orbit coupling. The free electrons' damping isn't calculated, but taken as 0.1 eV. The transitions between bands are smeared by 0.1 eV, and their lifetimes, which would smooth peaks and dips, are left out.", "A reflectance is a flat surface's at normal incidence, and the colour is that of its mirror reflection in daylight. They and ε are means over polarisations. The film is free-standing and has that mean ε, and the sunlight is AM1.5G. The sphere is far smaller than the wavelength, and a value for a range is a mean over photon energy.", "The lowest plasmon is taken as the first energy at which ε₁ rises through zero with an ε₂ under 2, or under 5 if that zero is sharp. The strongest peak of energy loss can lie far higher. Over 8 eV ε₁ often grazes zero, so the plasmon can be many eV wide, and another zero could have counted. Its energy hasn't been tested against measurement."], "structure": {"cell": {"a": 6.6, "c": 12.172}, "sites": [["Ca", "4i", 0, 0.5, 0.193], ["Ni", "1a", 0, 0, 0], ["Ni", "2e", 0, 0.5, 0.5], ["In", "2g", 0, 0, 0.212], ["In", "2h", 0.5, 0.5, 0.2003], ["In", "4j", 0.2729, 0.2729, 0], ["In", "8r", 0.2504, 0.2504, 0.3809]], "relaxed_in": "r²SCAN", "starting_structure": "a calculated one from the Alexandria database"}, "values": {"unscreened_plasma_energy_of_free_electrons_eV": 3.28, "least_unscreened_plasma_energy_over_polarisations_eV": 3.1, "polarisation_of_plasmon_and_onset": "none, as they are those of the mean ε", "lowest_plasmon_eV": 11.85, "interband_onset_eV": null, "reflectance_percent": {"450 nm": 70, "550 nm": 70, "633 nm": 72, "650 nm": 72}, "permittivity_at_633_nm": {"ε1": -18, "ε2": 27}, "interband_ε2": {"0.5 eV": 84, "0.75 eV": 72, "1 eV": 63, "1.25 eV": 45, "1.5 eV": 47, "2 eV": 26, "3 eV": 11, "5 eV": 4.7}, "plasmonic_quality_−ε1/ε2_at_633_nm": 0.65, "colour_CIELAB": {"L*": 87, "a*": 1, "b*": 1, "C*": 1}, "sunlight_absorbed_by_an_opaque_piece_percent": 29, "daylight_through_a_10_nm_film_percent": 17, "width_of_hyperbolic_range_eV": 0.0, "absorption_of_a_small_sphere_in_water_um2_per_um3": {"400 to 700 nm": 12, "700 to 1350 nm": 3.0}, "mean_interband_ε2_from_800_to_2500_nm": 60}, "ground_state": {"method": "r²SCAN", "program": "dft", "energy_above_hull_meV_per_atom": 34, "magnetic_order": "none"}, "notes_on_the_results": {"notes": ["The free electrons' plasma energy is 3.28 eV (3.4 across c and 3.1 along c). The mean ε₁ first rises through zero at 0.72 eV, but with an ε₂ of 74 that is too damped to count as a plasmon. The lowest zero that is sharp, or has little loss, is the plasmon at 11.85 eV.", "The mean ε₂ of the transitions between bands is already over 1 at 0.3 eV, the lowest energy that is looked at, so no onset is given. A clear window, in which it stays under 1 just above the plasmon, is looked for only where the plasmon lies under 5 eV.", "At 633 nm, depending on the polarisation, it reflects 71% across c and 74% along c, a contrast of 3 points.", "The absorption of a small sphere of it in water has no strong, clear peak between 0.5 and 5 eV, but rises to 110 μm² per μm³ by 5 eV. The sphere's plasmon needs ε₁ near −3.5 and a small ε₂.", "From 0.52 eV to 0.85 eV, ε₁ is negative for one polarisation and positive for another. But to count as hyperbolic it has to be larger in size than ε₂ in both, and no such range is 0.05 eV wide. Within that stretch it comes nearest at 0.65 eV, where ε is −20 + 74i across c and 22 + 81i along c."]}, "run_times": {"this_property": ["r²SCAN single point with independent-particle optics (23 atoms, 128 k-points, 337 bands, k·p interpolation between the k-points): 2.1 min on 16 vCPUs (Intel Xeon)."]}}